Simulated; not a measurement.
{"material": "amorphous Ta₀.₇In₀.₃O₂.₂ on 4H-SiC", "family": "amorphous insulators on GaN and silicon carbide", "design": {"channel": "4H-SiC", "host": "Ta", "guest": "In", "share": 0.3, "nitrogen": 0}, "what": "one periodic stack of partly crystallised Ta₀.₇In₀.₃O₂.₂ and 4H-SiC(0001), with two interfaces", "formula": "In9Ta21C120H24O78Si120", "method": "Quenched from the melt with the learned potential PET-MAD, and partly relaxed in r²SCAN with the channel's inner planes held. The barriers use this stack's line-up, HSE06 edges for the channel, and dielectric-dependent PBE0 edges for the vibrating glass. The channel is two mirrored halves, whose backs are capped with hydrogen and face each other across a gap.", "check_against_measurements": {"summary": "Barriers for holes were compared with 18 photoemission values from three groups, mostly of simple oxides on GaN. A change of insulator within one group's values was 0.63 eV off, against 1.03 eV for predicting no change, but among the metal oxides alone it was hardly better than predicting no change. Barriers for electrons failed the same check (1.6 eV off, no better than no change), and oxynitrides, the interface's own dipole and the other properties are unchecked.", "properties": {"barrier for holes": {"bar": "missed, with an error in a change of 0.63 eV, where 0.5 was allowed and predicting no change gives 1.03", "least_change_taken_as_resolved": "0.65 eV"}}, "failed": {"barrier for electrons": "an error in a change of 1.63 eV, against a bar of 0.50 and 1.60 for predicting no change"}}, "known_limit": "Against 12 measured cases on GaN and SiC, ten of this method's conduction edges were within about 0.8 eV, as often high as low. MgO's was about 3 eV too low, and that of an oxide of Al and Ti 1.5 eV too high. So a change in the barrier for electrons between insulators was no better than predicting none.", "caveats": ["By our own rule, a cell is partly crystallised if its cations' strongest Bragg peak is over half a perfect crystal's. Glassy ones have 0.15 to 0.4 of it, and some lie between.", "The hybrid's gaps of these glasses can miss those of real films by about 2 eV either way. Silica's is 9.9 eV against a measured 8.9 (Afanas'ev and Stesmans, 2000), and MgO's barriers on GaN are 2.3 eV for holes and 0.1 for electrons, against a measured 1.2 and 2.8 (Supardan and colleagues, 2019)."], "quench_ps": 14.1, "partly_crystallised": true, "strongest_bragg_peak_of_the_cations": 0.57, "barriers_ev": {"electrons": -0.179, "holes": 2.454}, "r2scan_gap_at_one_k_point_ev": 1.585, "largest_force_left_ev_angstrom": 0.068, "structure_from_learned_potential": {"lattice_angstrom": [[9.228, 5.328, 0.0], [-9.228, 5.328, 0.0], [0.0, 0.0, 45.574]], "sites_fractional": [["Si", 0.0033, 0.502, 0.6008], ["Si", 0.1687, 0.8386, 0.6013], ["Si", 0.9999, 0.0015, 0.601], ["Si", 0.1665, 0.3366, 0.6013], ["Si", 0.3351, 0.6686, 0.6016], ["Si", 0.3373, 0.1716, 0.6014], ["Si", 0.5011, 0.5028, 0.6009], ["Si", 0.6699, 0.84, 0.601], ["Si", 0.4976, 0.0016, 0.601], ["Si", 0.667, 0.3385, 0.6014], ["Si", 0.8393, 0.6718, 0.6014], ["Si", 0.8376, 0.1708, 0.6003], ["C", 0.1688, 0.6713, 0.588], ["C", 0.3338, 0.0037, 0.5872], ["C", 0.1682, 0.1689, 0.5884], ["C", 0.3345, 0.502, 0.5875], ["C", 0.5016, 0.8366, 0.5875], ["C", 0.5011, 0.3368, 0.5869], ["C", 0.6698, 0.671, 0.5886], ["C", 0.8355, 0.0034, 0.5867], ["C", 0.6674, 0.1696, 0.5887], ["C", 0.8354, 0.5031, 0.588], ["C", 0.0029, 0.8371, 0.587], ["C", 0.0014, 0.3361, 0.5863], ["Si", 0.167, 0.6676, 0.5464], ["Si", 0.3331, 0.0004, 0.546], ["Si", 0.167, 0.167, 0.5465], ["Si", 0.3333, 0.5002, 0.5462], ["Si", 0.5002, 0.8338, 0.5462], ["Si", 0.4999, 0.3337, 0.5459], ["Si", 0.6672, 0.6674, 0.5465], ["Si", 0.8337, 0.0004, 0.5458], ["Si", 0.6667, 0.1672, 0.5465], ["Si", 0.8336, 0.5005, 0.5463], ["Si", 0.0006, 0.8339, 0.546], ["Si", 0.0003, 0.3338, 0.5457], ["C", 0.1667, 0.5, 0.5324], ["C", 0.3333, 0.8333, 0.5324], ["C", 0.1667, 1.0, 0.5324], ["C", 0.3333, 0.3333, 0.5324], ["C", 0.5, 0.6667, 0.5324], ["C", 0.5, 0.1667, 0.5324], ["C", 0.6667, 0.5, 0.5324], ["C", 0.8333, 0.8333, 0.5324], ["C", 0.6667, 1.0, 0.5324], ["C", 0.8333, 0.3333, 0.5324], ["C", 0.0, 0.6667, 0.5324], ["C", 0.0, 0.1667, 0.5324], ["Si", 0.1667, 0.5, 0.4908], ["Si", 0.3333, 0.8333, 0.4908], ["Si", 0.1667, 1.0, 0.4908], ["Si", 0.3333, 0.3333, 0.4908], ["Si", 0.5, 0.6667, 0.4908], ["Si", 0.5, 0.1667, 0.4908], ["Si", 0.6667, 0.5, 0.4908], ["Si", 0.8333, 0.8333, 0.4908], ["Si", 0.6667, 1.0, 0.4908], ["Si", 0.8333, 0.3333, 0.4908], ["Si", 0.0, 0.6667, 0.4908], ["Si", 0.0, 0.1667, 0.4908], ["C", 0.1667, 0.6667, 0.477], ["C", 0.3333, 0.0, 0.477], ["C", 0.1667, 0.1667, 0.477], ["C", 0.3333, 0.5, 0.477], ["C", 0.5, 0.8333, 0.477], ["C", 0.5, 0.3333, 0.477], ["C", 0.6667, 0.6667, 0.477], ["C", 0.8333, 0.0, 0.477], ["C", 0.6667, 0.1667, 0.477], ["C", 0.8333, 0.5, 0.477], ["C", 0.0, 0.8333, 0.477], ["C", 0.0, 0.3333, 0.477], ["Si", 0.1667, 0.6667, 0.4356], ["Si", 0.3333, 0.0, 0.4356], ["Si", 0.1667, 0.1667, 0.4356], ["Si", 0.3333, 0.5, 0.4356], ["Si", 0.5, 0.8333, 0.4356], ["Si", 0.5, 0.3333, 0.4356], ["Si", 0.6667, 0.6667, 0.4356], ["Si", 0.8333, 0.0, 0.4356], ["Si", 0.6667, 0.1667, 0.4356], ["Si", 0.8333, 0.5, 0.4356], ["Si", 0.0, 0.8333, 0.4356], ["Si", 0.0, 0.3333, 0.4356], ["C", 1.0, 0.5, 0.4219], ["C", 0.1667, 0.8333, 0.4219], ["C", 0.0, 0.0, 0.4219], ["C", 0.1667, 0.3333, 0.4219], ["C", 0.3333, 0.6667, 0.4219], ["C", 0.3333, 0.1667, 0.4219], ["C", 0.5, 0.5, 0.4219], ["C", 0.6667, 0.8333, 0.4219], ["C", 0.5, 1.0, 0.4219], ["C", 0.6667, 0.3333, 0.4219], ["C", 0.8333, 0.6667, 0.4219], ["C", 0.8333, 0.1667, 0.4219], ["Si", 1.0, 0.5, 0.3803], ["Si", 0.1667, 0.8333, 0.3803], ["Si", 0.0, 0.0, 0.3803], ["Si", 0.1667, 0.3333, 0.3803], ["Si", 0.3333, 0.6667, 0.3803], ["Si", 0.3333, 0.1667, 0.3803], ["Si", 0.5, 0.5, 0.3803], ["Si", 0.6667, 0.8333, 0.3803], ["Si", 0.5, 1.0, 0.3803], ["Si", 0.6667, 0.3333, 0.3803], ["Si", 0.8333, 0.6667, 0.3803], ["Si", 0.8333, 0.1667, 0.3803], ["C", 0.1667, 0.6667, 0.3665], ["C", 0.3333, 0.0, 0.3665], ["C", 0.1667, 0.1667, 0.3665], ["C", 0.3333, 0.5, 0.3665], ["C", 0.5, 0.8333, 0.3665], ["C", 0.5, 0.3333, 0.3665], ["C", 0.6667, 0.6667, 0.3665], ["C", 0.8333, 0.0, 0.3665], ["C", 0.6667, 0.1667, 0.3665], ["C", 0.8333, 0.5, 0.3665], ["C", 0.0, 0.8333, 0.3665], ["C", 0.0, 0.3333, 0.3665], ["H", 0.1667, 0.6667, 0.343], ["H", 0.3333, 0.0, 0.343], ["H", 0.1667, 0.1667, 0.343], ["H", 0.3333, 0.5, 0.343], ["H", 0.5, 0.8333, 0.343], ["H", 0.5, 0.3333, 0.343], ["H", 0.6667, 0.6667, 0.343], ["H", 0.8333, 0.0, 0.343], ["H", 0.6667, 0.1667, 0.343], ["H", 0.8333, 0.5, 0.343], ["H", 0.0, 0.8333, 0.343], ["H", 0.0, 0.3333, 0.343], ["Si", 0.9989, 0.5012, 0.9996], ["Si", 0.1619, 0.8339, 0.9996], ["Si", 0.9969, 0.0006, 0.0012], ["Si", 0.1639, 0.3334, 0.9998], ["Si", 0.3316, 0.6675, 0.9982], ["Si", 0.3283, 0.1655, 0.0004], ["Si", 0.5003, 0.5005, 0.0001], ["Si", 0.6661, 0.8358, 0.9997], ["Si", 0.4975, 0.0027, 0.9981], ["Si", 0.6653, 0.3321, 0.999], ["Si", 0.8312, 0.6701, 0.9993], ["Si", 0.8335, 0.171, 0.001], ["C", 0.1653, 0.6682, 0.0128], ["C", 0.3308, 0.9995, 0.0133], ["C", 0.1637, 0.1669, 0.0143], ["C", 0.333, 0.5015, 0.0134], ["C", 0.4983, 0.8357, 0.0122], ["C", 0.4985, 0.3321, 0.0131], ["C", 0.6655, 0.6685, 0.0138], ["C", 0.8317, 0.0024, 0.014], ["C", 0.6638, 0.1663, 0.0137], ["C", 0.8314, 0.5017, 0.0129], ["C", 0.9971, 0.8339, 0.0144], ["C", 0.9997, 0.3367, 0.0144], ["Si", 0.1664, 0.6668, 0.0547], ["Si", 0.3331, 0.9997, 0.0549], ["Si", 0.1663, 0.1668, 0.0554], ["Si", 0.3333, 0.5005, 0.0548], ["Si", 0.4996, 0.8338, 0.0544], ["Si", 0.4999, 0.333, 0.0549], ["Si", 0.6665, 0.667, 0.0551], ["Si", 0.833, 0.0004, 0.0553], ["Si", 0.6657, 0.1664, 0.055], ["Si", 0.833, 0.5003, 0.0547], ["Si", 0.9995, 0.8331, 0.0554], ["Si", 0.0002, 0.3343, 0.0554], ["C", 0.1667, 0.5, 0.0689], ["C", 0.3333, 0.8333, 0.0689], ["C", 0.1667, 1.0, 0.0689], ["C", 0.3333, 0.3333, 0.0689], ["C", 0.5, 0.6667, 0.0689], ["C", 0.5, 0.1667, 0.0689], ["C", 0.6667, 0.5, 0.0689], ["C", 0.8333, 0.8333, 0.0689], ["C", 0.6667, 1.0, 0.0689], ["C", 0.8333, 0.3333, 0.0689], ["C", 0.0, 0.6667, 0.0689], ["C", 0.0, 0.1667, 0.0689], ["Si", 0.1667, 0.5, 0.1105], ["Si", 0.3333, 0.8333, 0.1105], ["Si", 0.1667, 1.0, 0.1105], ["Si", 0.3333, 0.3333, 0.1105], ["Si", 0.5, 0.6667, 0.1105], ["Si", 0.5, 0.1667, 0.1105], ["Si", 0.6667, 0.5, 0.1105], ["Si", 0.8333, 0.8333, 0.1105], ["Si", 0.6667, 1.0, 0.1105], ["Si", 0.8333, 0.3333, 0.1105], ["Si", 0.0, 0.6667, 0.1105], ["Si", 0.0, 0.1667, 0.1105], ["C", 0.1667, 0.6667, 0.1243], ["C", 0.3333, 0.0, 0.1243], ["C", 0.1667, 0.1667, 0.1243], ["C", 0.3333, 0.5, 0.1243], ["C", 0.5, 0.8333, 0.1243], ["C", 0.5, 0.3333, 0.1243], ["C", 0.6667, 0.6667, 0.1243], ["C", 0.8333, 0.0, 0.1243], ["C", 0.6667, 0.1667, 0.1243], ["C", 0.8333, 0.5, 0.1243], ["C", 0.0, 0.8333, 0.1243], ["C", 0.0, 0.3333, 0.1243], ["Si", 0.1667, 0.6667, 0.1658], ["Si", 0.3333, 0.0, 0.1658], ["Si", 0.1667, 0.1667, 0.1658], ["Si", 0.3333, 0.5, 0.1658], ["Si", 0.5, 0.8333, 0.1658], ["Si", 0.5, 0.3333, 0.1658], ["Si", 0.6667, 0.6667, 0.1658], ["Si", 0.8333, 0.0, 0.1658], ["Si", 0.6667, 0.1667, 0.1658], ["Si", 0.8333, 0.5, 0.1658], ["Si", 0.0, 0.8333, 0.1658], ["Si", 0.0, 0.3333, 0.1658], ["C", 1.0, 0.5, 0.1794], ["C", 0.1667, 0.8333, 0.1794], ["C", 0.0, 0.0, 0.1794], ["C", 0.1667, 0.3333, 0.1794], ["C", 0.3333, 0.6667, 0.1794], ["C", 0.3333, 0.1667, 0.1794], ["C", 0.5, 0.5, 0.1794], ["C", 0.6667, 0.8333, 0.1794], ["C", 0.5, 1.0, 0.1794], ["C", 0.6667, 0.3333, 0.1794], ["C", 0.8333, 0.6667, 0.1794], ["C", 0.8333, 0.1667, 0.1794], ["Si", 1.0, 0.5, 0.221], ["Si", 0.1667, 0.8333, 0.221], ["Si", 0.0, 0.0, 0.221], ["Si", 0.1667, 0.3333, 0.221], ["Si", 0.3333, 0.6667, 0.221], ["Si", 0.3333, 0.1667, 0.221], ["Si", 0.5, 0.5, 0.221], ["Si", 0.6667, 0.8333, 0.221], ["Si", 0.5, 1.0, 0.221], ["Si", 0.6667, 0.3333, 0.221], ["Si", 0.8333, 0.6667, 0.221], ["Si", 0.8333, 0.1667, 0.221], ["C", 0.1667, 0.6667, 0.2348], ["C", 0.3333, 0.0, 0.2348], ["C", 0.1667, 0.1667, 0.2348], ["C", 0.3333, 0.5, 0.2348], ["C", 0.5, 0.8333, 0.2348], ["C", 0.5, 0.3333, 0.2348], ["C", 0.6667, 0.6667, 0.2348], ["C", 0.8333, 0.0, 0.2348], ["C", 0.6667, 0.1667, 0.2348], ["C", 0.8333, 0.5, 0.2348], ["C", 0.0, 0.8333, 0.2348], ["C", 0.0, 0.3333, 0.2348], ["H", 0.1667, 0.6667, 0.2583], ["H", 0.3333, 0.0, 0.2583], ["H", 0.1667, 0.1667, 0.2583], ["H", 0.3333, 0.5, 0.2583], ["H", 0.5, 0.8333, 0.2583], ["H", 0.5, 0.3333, 0.2583], ["H", 0.6667, 0.6667, 0.2583], ["H", 0.8333, 0.0, 0.2583], ["H", 0.6667, 0.1667, 0.2583], ["H", 0.8333, 0.5, 0.2583], ["H", 0.0, 0.8333, 0.2583], ["H", 0.0, 0.3333, 0.2583], ["O", 0.8392, 0.1922, 0.9657], ["O", 0.3909, 0.1895, 0.753], ["O", 0.831, 0.6812, 0.9631], ["O", 0.4797, 0.209, 0.8077], ["O", 0.2009, 0.7139, 0.8325], ["O", 0.6911, 0.6827, 0.9128], ["O", 0.3275, 0.6645, 0.9626], ["Ta", 0.1699, 0.379, 0.7802], ["In", 0.001, 0.6681, 0.9338], ["O", 0.5078, 0.4968, 0.6368], ["Ta", 0.9794, 0.1772, 0.8888], ["O", 0.4504, 0.9455, 0.8221], ["Ta", 0.3357, 0.5007, 0.7146], ["O", 0.8121, 0.4743, 0.9185], ["O", 0.4909, 0.7154, 0.8039], ["O", 0.4835, 0.9963, 0.8848], ["O", 0.3962, 0.397, 0.6927], ["O", 0.6798, 0.0065, 0.6855], ["O", 0.9667, 0.6886, 0.6966], ["O", 0.8663, 0.6897, 0.6371], ["O", 0.8107, 0.8238, 0.7918], ["Ta", 0.6492, 0.4327, 0.8296], ["O", 0.6611, 0.8661, 0.7555], ["Ta", 0.2957, 0.1429, 0.7867], ["O", 0.3078, 0.1497, 0.9646], ["O", 0.6626, 0.2513, 0.8489], ["O", 0.498, 0.1969, 0.6842], ["O", 0.7723, 0.3825, 0.8015], ["Ta", 0.8466, 0.0241, 0.6656], ["O", 0.4971, 0.3987, 0.8522], ["Ta", 0.8349, 0.2649, 0.8268], ["O", 0.3083, 0.0961, 0.8554], ["O", 0.4744, 0.9908, 0.637], ["O", 0.6827, 0.8431, 0.964], ["O", 0.4899, 0.2512, 0.911], ["O", 0.4635, 0.6997, 0.7032], ["O", 0.9878, 0.331, 0.9104], ["Ta", 0.4894, 0.0833, 0.9229], ["O", 0.6778, 0.862, 0.6371], ["In", 0.3225, 0.277, 0.8798], ["In", 0.3198, 0.493, 0.9417], ["O", 0.354, 0.1753, 0.6376], ["O", 0.8532, 0.1707, 0.6362], ["O", 0.695, 0.1673, 0.916], ["O", 0.8476, 0.1453, 0.8565], ["O", 0.1297, 0.2518, 0.8622], ["O", 0.9898, 0.8519, 0.9195], ["O", 0.627, 0.5395, 0.7979], ["O", 0.9827, 0.2584, 0.7954], ["O", 0.616, 0.0976, 0.7387], ["O", 0.3394, 0.6673, 0.6368], ["Ta", 0.0209, 0.6353, 0.8524], ["O", 0.9811, 0.4434, 0.8425], ["O", 0.0744, 0.6711, 0.8905], ["O", 0.9965, 0.7753, 0.8268], ["Ta", 0.3409, 0.0191, 0.6665], ["O", 0.7155, 0.1133, 0.7981], ["In", 0.4907, 0.8171, 0.6633], ["Ta", 0.8375, 0.3236, 0.9368], ["O", 0.9916, 0.1862, 0.6835], ["O", 0.4932, 0.0134, 0.9619], ["O", 0.2024, 0.5566, 0.7901], ["O", 0.1884, 0.5017, 0.6906], ["O", 0.0604, 0.0456, 0.7795], ["O", 0.6924, 0.6395, 0.7397], ["O", 0.849, 0.9951, 0.9079], ["Ta", 0.8179, 0.5834, 0.7269], ["O", 0.1473, 0.8376, 0.9638], ["O", 0.1386, 0.1487, 0.9116], ["O", 0.7456, 0.3912, 0.7377], ["O", 0.8611, 0.8708, 0.6849], ["O", 0.2142, 0.9365, 0.7901], ["Ta", 0.0387, 0.3772, 0.6654], ["O", 0.1675, 0.3588, 0.7395], ["O", 0.3507, 0.8172, 0.7633], ["O", 0.6708, 0.3271, 0.963], ["In", 0.6221, 0.2283, 0.7717], ["O", 0.1699, 0.8589, 0.638], ["Ta", 0.9899, 0.8201, 0.6673], ["O", 0.9927, 0.9929, 0.9649], ["In", 0.8371, 0.0277, 0.7809], ["O", 0.4225, 0.5571, 0.7539], ["O", 0.953, 0.699, 0.759], ["In", 0.6929, 0.2141, 0.702], ["O", 0.6558, 0.3497, 0.637], ["Ta", 0.4687, 0.0796, 0.8499], ["Ta", 0.5422, 0.3865, 0.6657], ["O", 0.9826, 0.9875, 0.637], ["O", 0.2814, 0.9755, 0.9171], ["Ta", 0.3425, 0.7632, 0.8018], ["O", 0.9903, 0.4978, 0.963], ["O", 0.2855, 0.3151, 0.7977], ["O", 0.0123, 0.4933, 0.6361], ["O", 0.8061, 0.5558, 0.8522], ["In", 0.6079, 0.4686, 0.9271], ["Ta", 0.1575, 0.0208, 0.9375], ["Ta", 0.0032, 0.8388, 0.7893], ["O", 0.8776, 0.3608, 0.6849], ["In", 0.501, 0.88, 0.7304], ["O", 0.4084, 0.4548, 0.907], ["Ta", 0.8082, 0.8399, 0.9341], ["Ta", 0.6031, 0.6776, 0.7754], ["O", 0.1584, 0.3278, 0.9646], ["O", 0.1671, 0.9826, 0.6837], ["O", 0.1544, 0.3389, 0.6366], ["O", 0.5023, 0.4982, 0.9642], ["O", 0.3855, 0.9048, 0.691], ["O", 0.6912, 0.5053, 0.6893]]}, "structure_after_r2scan": {"lattice_angstrom": [[9.228, 5.328, 0.0], [-9.228, 5.328, 0.0], [0.0, 0.0, 45.574]], "sites_fractional": [["Si", 0.0024, 0.4993, 0.601], ["Si", 0.168, 0.8355, 0.6011], ["Si", 0.9996, 0.9988, 0.6009], ["Si", 0.1661, 0.3337, 0.6015], ["Si", 0.3342, 0.6656, 0.6018], ["Si", 0.3371, 0.169, 0.6017], ["Si", 0.5007, 0.5, 0.601], ["Si", 0.6693, 0.8369, 0.601], ["Si", 0.4973, 0.9982, 0.6011], ["Si", 0.6669, 0.3352, 0.6013], ["Si", 0.8383, 0.6687, 0.6013], ["Si", 0.8372, 0.1682, 0.6006], ["C", 0.1679, 0.6685, 0.5881], ["C", 0.3336, 0.0014, 0.5874], ["C", 0.1682, 0.1666, 0.5887], ["C", 0.3341, 0.4994, 0.5877], ["C", 0.501, 0.8337, 0.5876], ["C", 0.5008, 0.3341, 0.587], ["C", 0.6691, 0.6684, 0.5886], ["C", 0.8352, 0.0012, 0.587], ["C", 0.6671, 0.1667, 0.5888], ["C", 0.835, 0.5005, 0.588], ["C", 0.0022, 0.8346, 0.5871], ["C", 0.001, 0.3337, 0.5866], ["Si", 0.1668, 0.667, 0.5464], ["Si", 0.3331, 0.0002, 0.546], ["Si", 0.1671, 0.1666, 0.5465], ["Si", 0.3333, 0.4996, 0.5463], ["Si", 0.5, 0.8332, 0.5462], ["Si", 0.4997, 0.3332, 0.546], ["Si", 0.667, 0.6669, 0.5464], ["Si", 0.8337, 0.0002, 0.5458], ["Si", 0.6667, 0.1666, 0.5465], ["Si", 0.8335, 0.5, 0.5463], ["Si", 0.0005, 0.8335, 0.5459], ["Si", 0.0002, 0.3333, 0.5458], ["C", 0.1667, 0.5, 0.5324], ["C", 0.3333, 0.8333, 0.5324], ["C", 0.1667, 1.0, 0.5324], ["C", 0.3333, 0.3333, 0.5324], ["C", 0.5, 0.6667, 0.5324], ["C", 0.5, 0.1667, 0.5324], ["C", 0.6667, 0.5, 0.5324], ["C", 0.8333, 0.8333, 0.5324], ["C", 0.6667, 1.0, 0.5324], ["C", 0.8333, 0.3333, 0.5324], ["C", 0.0, 0.6667, 0.5324], ["C", 0.0, 0.1667, 0.5324], ["Si", 0.1667, 0.5, 0.4908], ["Si", 0.3333, 0.8333, 0.4908], ["Si", 0.1667, 1.0, 0.4908], ["Si", 0.3333, 0.3333, 0.4908], ["Si", 0.5, 0.6667, 0.4908], ["Si", 0.5, 0.1667, 0.4908], ["Si", 0.6667, 0.5, 0.4908], ["Si", 0.8333, 0.8333, 0.4908], ["Si", 0.6667, 1.0, 0.4908], ["Si", 0.8333, 0.3333, 0.4908], ["Si", 0.0, 0.6667, 0.4908], ["Si", 0.0, 0.1667, 0.4908], ["C", 0.1667, 0.6667, 0.477], ["C", 0.3333, 0.0, 0.477], ["C", 0.1667, 0.1667, 0.477], ["C", 0.3333, 0.5, 0.477], ["C", 0.5, 0.8333, 0.477], ["C", 0.5, 0.3333, 0.477], ["C", 0.6667, 0.6667, 0.477], ["C", 0.8333, 0.0, 0.477], ["C", 0.6667, 0.1667, 0.477], ["C", 0.8333, 0.5, 0.477], ["C", 0.0, 0.8333, 0.477], ["C", 0.0, 0.3333, 0.477], ["Si", 0.1667, 0.6667, 0.4356], ["Si", 0.3333, 0.0, 0.4356], ["Si", 0.1667, 0.1667, 0.4356], ["Si", 0.3333, 0.5, 0.4356], ["Si", 0.5, 0.8333, 0.4356], ["Si", 0.5, 0.3333, 0.4356], ["Si", 0.6667, 0.6667, 0.4356], ["Si", 0.8333, 0.0, 0.4356], ["Si", 0.6667, 0.1667, 0.4356], ["Si", 0.8333, 0.5, 0.4356], ["Si", 0.0, 0.8333, 0.4356], ["Si", 0.0, 0.3333, 0.4356], ["C", 1.0, 0.5, 0.4219], ["C", 0.1667, 0.8333, 0.4219], ["C", 0.0, 0.0, 0.4219], ["C", 0.1667, 0.3333, 0.4219], ["C", 0.3333, 0.6667, 0.4219], ["C", 0.3333, 0.1667, 0.4219], ["C", 0.5, 0.5, 0.4219], ["C", 0.6667, 0.8333, 0.4219], ["C", 0.5, 1.0, 0.4219], ["C", 0.6667, 0.3333, 0.4219], ["C", 0.8333, 0.6667, 0.4219], ["C", 0.8333, 0.1667, 0.4219], ["Si", 1.0, 0.5, 0.3803], ["Si", 0.1667, 0.8333, 0.3803], ["Si", 0.0, 0.0, 0.3803], ["Si", 0.1667, 0.3333, 0.3803], ["Si", 0.3333, 0.6667, 0.3803], ["Si", 0.3333, 0.1667, 0.3803], ["Si", 0.5, 0.5, 0.3803], ["Si", 0.6667, 0.8333, 0.3803], ["Si", 0.5, 1.0, 0.3803], ["Si", 0.6667, 0.3333, 0.3803], ["Si", 0.8333, 0.6667, 0.3803], ["Si", 0.8333, 0.1667, 0.3803], ["C", 0.1667, 0.6667, 0.3665], ["C", 0.3333, 0.0, 0.3665], ["C", 0.1667, 0.1667, 0.3665], ["C", 0.3333, 0.5, 0.3665], ["C", 0.5, 0.8333, 0.3665], ["C", 0.5, 0.3333, 0.3665], ["C", 0.6667, 0.6667, 0.3665], ["C", 0.8333, 0.0, 0.3665], ["C", 0.6667, 0.1667, 0.3665], ["C", 0.8333, 0.5, 0.3665], ["C", 0.0, 0.8333, 0.3665], ["C", 0.0, 0.3333, 0.3665], ["H", 0.1667, 0.6667, 0.343], ["H", 0.3333, 0.0, 0.343], ["H", 0.1667, 0.1667, 0.343], ["H", 0.3333, 0.5, 0.343], ["H", 0.5, 0.8333, 0.343], ["H", 0.5, 0.3333, 0.343], ["H", 0.6667, 0.6667, 0.343], ["H", 0.8333, 0.0, 0.343], ["H", 0.6667, 0.1667, 0.343], ["H", 0.8333, 0.5, 0.343], ["H", 0.0, 0.8333, 0.343], ["H", 0.0, 0.3333, 0.343], ["Si", 0.9989, 0.4982, 0.9999], ["Si", 0.162, 0.8309, 0.0003], ["Si", 0.9973, 0.9981, 0.0013], ["Si", 0.1642, 0.3311, 0.9999], ["Si", 0.3318, 0.6645, 0.9982], ["Si", 0.3283, 0.1629, 0.0008], ["Si", 0.5002, 0.4979, 0.0004], ["Si", 0.6662, 0.8331, 0.0], ["Si", 0.4977, 0.9997, 0.9988], ["Si", 0.6656, 0.3299, 0.9993], ["Si", 0.8315, 0.6675, 0.9999], ["Si", 0.8331, 0.1683, 0.0016], ["C", 0.1655, 0.6654, 0.0129], ["C", 0.3312, 0.9973, 0.0135], ["C", 0.1639, 0.1649, 0.0143], ["C", 0.3331, 0.4991, 0.0134], ["C", 0.4985, 0.833, 0.0123], ["C", 0.4986, 0.3298, 0.0131], ["C", 0.6654, 0.6661, 0.0139], ["C", 0.8319, 0.0002, 0.0139], ["C", 0.6638, 0.1642, 0.0138], ["C", 0.8317, 0.4994, 0.013], ["C", 0.9974, 0.8319, 0.0146], ["C", 0.9999, 0.3341, 0.0144], ["Si", 0.1664, 0.6662, 0.0548], ["Si", 0.333, 0.9993, 0.055], ["Si", 0.1661, 0.1664, 0.0554], ["Si", 0.3333, 0.5, 0.0548], ["Si", 0.4996, 0.8332, 0.0545], ["Si", 0.4998, 0.3324, 0.055], ["Si", 0.6665, 0.6666, 0.0552], ["Si", 0.8331, 1.0, 0.0554], ["Si", 0.6657, 0.166, 0.0551], ["Si", 0.833, 0.4999, 0.0548], ["Si", 0.9994, 0.8328, 0.0555], ["Si", 0.0003, 0.3339, 0.0554], ["C", 0.1667, 0.5, 0.0689], ["C", 0.3333, 0.8333, 0.0689], ["C", 0.1667, 1.0, 0.0689], ["C", 0.3333, 0.3333, 0.0689], ["C", 0.5, 0.6667, 0.0689], ["C", 0.5, 0.1667, 0.0689], ["C", 0.6667, 0.5, 0.0689], ["C", 0.8333, 0.8333, 0.0689], ["C", 0.6667, 1.0, 0.0689], ["C", 0.8333, 0.3333, 0.0689], ["C", 0.0, 0.6667, 0.0689], ["C", 0.0, 0.1667, 0.0689], ["Si", 0.1667, 0.5, 0.1105], ["Si", 0.3333, 0.8333, 0.1105], ["Si", 0.1667, 1.0, 0.1105], ["Si", 0.3333, 0.3333, 0.1105], ["Si", 0.5, 0.6667, 0.1105], ["Si", 0.5, 0.1667, 0.1105], ["Si", 0.6667, 0.5, 0.1105], ["Si", 0.8333, 0.8333, 0.1105], ["Si", 0.6667, 1.0, 0.1105], ["Si", 0.8333, 0.3333, 0.1105], ["Si", 0.0, 0.6667, 0.1105], ["Si", 0.0, 0.1667, 0.1105], ["C", 0.1667, 0.6667, 0.1243], ["C", 0.3333, 0.0, 0.1243], ["C", 0.1667, 0.1667, 0.1243], ["C", 0.3333, 0.5, 0.1243], ["C", 0.5, 0.8333, 0.1243], ["C", 0.5, 0.3333, 0.1243], ["C", 0.6667, 0.6667, 0.1243], ["C", 0.8333, 0.0, 0.1243], ["C", 0.6667, 0.1667, 0.1243], ["C", 0.8333, 0.5, 0.1243], ["C", 0.0, 0.8333, 0.1243], ["C", 0.0, 0.3333, 0.1243], ["Si", 0.1667, 0.6667, 0.1658], ["Si", 0.3333, 0.0, 0.1658], ["Si", 0.1667, 0.1667, 0.1658], ["Si", 0.3333, 0.5, 0.1658], ["Si", 0.5, 0.8333, 0.1658], ["Si", 0.5, 0.3333, 0.1658], ["Si", 0.6667, 0.6667, 0.1658], ["Si", 0.8333, 0.0, 0.1658], ["Si", 0.6667, 0.1667, 0.1658], ["Si", 0.8333, 0.5, 0.1658], ["Si", 0.0, 0.8333, 0.1658], ["Si", 0.0, 0.3333, 0.1658], ["C", 1.0, 0.5, 0.1794], ["C", 0.1667, 0.8333, 0.1794], ["C", 0.0, 0.0, 0.1794], ["C", 0.1667, 0.3333, 0.1794], ["C", 0.3333, 0.6667, 0.1794], ["C", 0.3333, 0.1667, 0.1794], ["C", 0.5, 0.5, 0.1794], ["C", 0.6667, 0.8333, 0.1794], ["C", 0.5, 1.0, 0.1794], ["C", 0.6667, 0.3333, 0.1794], ["C", 0.8333, 0.6667, 0.1794], ["C", 0.8333, 0.1667, 0.1794], ["Si", 1.0, 0.5, 0.221], ["Si", 0.1667, 0.8333, 0.221], ["Si", 0.0, 0.0, 0.221], ["Si", 0.1667, 0.3333, 0.221], ["Si", 0.3333, 0.6667, 0.221], ["Si", 0.3333, 0.1667, 0.221], ["Si", 0.5, 0.5, 0.221], ["Si", 0.6667, 0.8333, 0.221], ["Si", 0.5, 1.0, 0.221], ["Si", 0.6667, 0.3333, 0.221], ["Si", 0.8333, 0.6667, 0.221], ["Si", 0.8333, 0.1667, 0.221], ["C", 0.1667, 0.6667, 0.2348], ["C", 0.3333, 0.0, 0.2348], ["C", 0.1667, 0.1667, 0.2348], ["C", 0.3333, 0.5, 0.2348], ["C", 0.5, 0.8333, 0.2348], ["C", 0.5, 0.3333, 0.2348], ["C", 0.6667, 0.6667, 0.2348], ["C", 0.8333, 0.0, 0.2348], ["C", 0.6667, 0.1667, 0.2348], ["C", 0.8333, 0.5, 0.2348], ["C", 0.0, 0.8333, 0.2348], ["C", 0.0, 0.3333, 0.2348], ["H", 0.1667, 0.6667, 0.2583], ["H", 0.3333, 0.0, 0.2583], ["H", 0.1667, 0.1667, 0.2583], ["H", 0.3333, 0.5, 0.2583], ["H", 0.5, 0.8333, 0.2583], ["H", 0.5, 0.3333, 0.2583], ["H", 0.6667, 0.6667, 0.2583], ["H", 0.8333, 0.0, 0.2583], ["H", 0.6667, 0.1667, 0.2583], ["H", 0.8333, 0.5, 0.2583], ["H", 0.0, 0.8333, 0.2583], ["H", 0.0, 0.3333, 0.2583], ["O", 0.8378, 0.1872, 0.966], ["O", 0.3942, 0.1674, 0.7523], ["O", 0.8321, 0.6767, 0.9636], ["O", 0.4826, 0.1879, 0.8073], ["O", 0.2116, 0.6973, 0.8343], ["O", 0.6894, 0.6711, 0.9136], ["O", 0.3283, 0.6599, 0.9625], ["Ta", 0.1767, 0.3625, 0.7802], ["In", 0.0011, 0.6596, 0.9342], ["O", 0.5066, 0.4916, 0.6371], ["Ta", 0.9848, 0.1669, 0.8897], ["O", 0.4582, 0.927, 0.8226], ["Ta", 0.3315, 0.4851, 0.7142], ["O", 0.8124, 0.4668, 0.9187], ["O", 0.4984, 0.6959, 0.8049], ["O", 0.4842, 0.9798, 0.885], ["O", 0.3889, 0.3802, 0.6922], ["O", 0.6789, 0.993, 0.6859], ["O", 0.9649, 0.6762, 0.6952], ["O", 0.8626, 0.6837, 0.6371], ["O", 0.8149, 0.8016, 0.7909], ["Ta", 0.6566, 0.4147, 0.8297], ["O", 0.6637, 0.8463, 0.7557], ["Ta", 0.2998, 0.1214, 0.786], ["O", 0.3067, 0.1432, 0.9648], ["O", 0.6671, 0.2304, 0.8483], ["O", 0.4952, 0.1847, 0.6845], ["O", 0.778, 0.3642, 0.8018], ["Ta", 0.848, 0.0164, 0.6654], ["O", 0.5053, 0.3756, 0.853], ["Ta", 0.8419, 0.2437, 0.8269], ["O", 0.3102, 0.078, 0.8552], ["O", 0.4742, 0.9843, 0.6372], ["O", 0.6828, 0.837, 0.9641], ["O", 0.4886, 0.2362, 0.9112], ["O", 0.4615, 0.6847, 0.7034], ["O", 0.989, 0.3197, 0.9108], ["Ta", 0.4887, 0.0688, 0.923], ["O", 0.678, 0.8567, 0.6372], ["In", 0.326, 0.2622, 0.8801], ["In", 0.3232, 0.489, 0.9416], ["O", 0.356, 0.1726, 0.6383], ["O", 0.8536, 0.1677, 0.6368], ["O", 0.6951, 0.1593, 0.9161], ["O", 0.8524, 0.1259, 0.8563], ["O", 0.1364, 0.2454, 0.8631], ["O", 0.9901, 0.8414, 0.9199], ["O", 0.6294, 0.5207, 0.7984], ["O", 0.9903, 0.2411, 0.7959], ["O", 0.6199, 0.0815, 0.7385], ["O", 0.3354, 0.6619, 0.637], ["Ta", 0.0273, 0.6153, 0.8525], ["O", 0.9854, 0.423, 0.8431], ["O", 0.0755, 0.6552, 0.8906], ["O", 0.9978, 0.7441, 0.8244], ["Ta", 0.3395, 0.0069, 0.6666], ["O", 0.7238, 0.0938, 0.7976], ["In", 0.4903, 0.8062, 0.6633], ["Ta", 0.8381, 0.3156, 0.9369], ["O", 0.9879, 0.1789, 0.6842], ["O", 0.4942, 0.0071, 0.9624], ["O", 0.208, 0.5374, 0.7921], ["O", 0.1839, 0.4899, 0.691], ["O", 0.0627, 0.0227, 0.779], ["O", 0.694, 0.6176, 0.7399], ["O", 0.8522, 0.9871, 0.9088], ["Ta", 0.8164, 0.5614, 0.725], ["O", 0.1466, 0.8318, 0.9643], ["O", 0.1402, 0.1362, 0.9116], ["O", 0.7477, 0.3731, 0.7378], ["O", 0.8643, 0.866, 0.6855], ["O", 0.2172, 0.9149, 0.7897], ["Ta", 0.0342, 0.3697, 0.6651], ["O", 0.166, 0.3444, 0.7394], ["O", 0.358, 0.7975, 0.7643], ["O", 0.6715, 0.3243, 0.9631], ["In", 0.6301, 0.2108, 0.7719], ["O", 0.1688, 0.8534, 0.638], ["Ta", 0.9896, 0.8123, 0.6669], ["O", 0.9938, 0.9871, 0.9649], ["In", 0.8447, 0.0073, 0.7802], ["O", 0.4222, 0.5368, 0.7541], ["O", 0.9569, 0.6768, 0.7569], ["In", 0.6881, 0.1977, 0.7012], ["O", 0.6558, 0.3414, 0.6371], ["Ta", 0.4711, 0.0619, 0.8499], ["Ta", 0.5352, 0.3722, 0.6645], ["O", 0.9827, 0.983, 0.6372], ["O", 0.2813, 0.9614, 0.9175], ["Ta", 0.351, 0.7442, 0.8027], ["O", 0.9898, 0.4915, 0.9631], ["O", 0.2883, 0.2927, 0.797], ["O", 0.0097, 0.4894, 0.6366], ["O", 0.8112, 0.536, 0.8527], ["In", 0.6066, 0.4554, 0.9282], ["Ta", 0.159, 0.0096, 0.9383], ["Ta", 0.0062, 0.8135, 0.7874], ["O", 0.8751, 0.3536, 0.686], ["In", 0.5052, 0.8647, 0.7307], ["O", 0.4085, 0.4396, 0.9077], ["Ta", 0.8072, 0.8286, 0.9348], ["Ta", 0.6059, 0.6569, 0.7751], ["O", 0.1604, 0.3255, 0.9646], ["O", 0.1669, 0.9717, 0.6844], ["O", 0.1529, 0.333, 0.637], ["O", 0.5022, 0.4934, 0.9645], ["O", 0.3841, 0.8934, 0.6912], ["O", 0.6834, 0.4866, 0.6893]]}, "definitions": "The barrier for holes is the channel's valence edge less the insulator's, and that for electrons is the insulator's conduction edge less the channel's. By our own rule, the glass's valence edge passes over one filled level for every 20 anions, which in oxides usually puts it 0.2 to 0.7 eV under the highest, and with nitrogen can put it further. Its conduction edge passes over up to as many empty levels that are spread over fewer than ten atoms.", "run_times": ["r²SCAN and HSE06 on the channel's crystal (8 atoms): 8 s on 16 vCPUs (Intel Xeon).", "melt, quench and vibrations of the glass with PET-MAD, 6 runs (96 atoms): 2,368 to 2,606 s each on 4 vCPUs (AMD EPYC).", "r²SCAN relaxation of the glass in the DFT code, 6 runs (96 atoms): 243 to 528 s each on 16 vCPUs (AMD EPYC).", "levels of the glass in the DFT code, once with HSE06 and twice with dielectric-dependent PBE0, 6 runs (96 atoms): 219 to 619 s each on 16 vCPUs (AMD EPYC, Intel Xeon).", "melt and quench of the insulator on the channel with PET-MAD, 10 runs (276 atoms): 1,402 to 4,971 s each on 16 vCPUs (AMD EPYC, Intel Xeon).", "r²SCAN relaxation of the stack in the DFT code, 10 runs (372 atoms): 168 to 1,017 s each on 16 vCPUs (AMD EPYC, Intel Xeon)."]}